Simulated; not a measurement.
{"formula": "AgMgAsO4", "space_group": "I-4", "property": "effective masses", "method": {"name": "r²SCAN without spin–orbit coupling or phonons, as the bare bands' conductivity masses, averaged over each edge's carriers at 300 K", "program": "The DFT code and BoltzTraP2 26.3.1", "known_error": "We have no test on bands as narrow as its holes', whose masses depend strongly on the functional, and whose real carriers often hop as small polarons, while in our tests the electrons' masses of 12 semiconductors were 8% off HSE06's."}, "notes": ["A carrier's mass is the harmonic mean over directions.", "The distance to the next band is the least at one k-point, among the states within 0.1 eV of the edge.", "Coordinates of k are in the reciprocal axes of the conventional cell.", "The remaining notes are on the crystal's structure and ground state.", "r²SCAN puts Cu's and Ag's filled d levels too high, so such a compound's gap is typically 0.8 to 1.5 eV too narrow, and can close."], "values": {"electron_mass_mₑ": 0.44, "electron_masses_by_direction_mₑ": {"in the ab plane": 0.44, "along c": 0.43}, "electron_density_of_states_mass_mₑ": 0.43, "effective_density_of_conduction_states_at_300_K_per_cm3": 7.1e+18, "conduction_bottom_at": "Γ", "distance_to_the_next_conduction_band_eV": 4.83, "hole_mass_mₑ": 9.2, "hole_masses_by_direction_mₑ": {"in the ab plane": 9.4, "along c": 8.8}, "hole_density_of_states_mass_mₑ": 17, "effective_density_of_valence_states_at_300_K_per_cm3": 1.8e+21, "valence_top_at": "near k = (0.22, 0.06, 1)", "distance_to_the_next_valence_band_eV": 0.44}, "structure": {"cell": {"a": 5.25, "c": 7.857}, "sites": [["Ag", "2a", 0, 0, 0], ["Mg", "2b", 0, 0, 0.5], ["As", "2c", 0, 0.5, 0.25], ["O", "8g", 0.1494, 0.2806, 0.3713]], "relaxed_in": "r²SCAN", "starting_structure": "a calculated one from the Alexandria database"}, "ground_state": {"method": "r²SCAN", "program": "dft", "energy_above_hull_meV_per_atom": 55, "magnetic_order": "none"}, "run_times": {"this_property": ["r²SCAN single point with band energies, 5 runs (7 atoms, 72 k-points): from 7 s (bands at 21 k-points) to 32 s (bands at 284 k-points) on 4 vCPUs (AMD EPYC), summing to 66 s.", "r²SCAN single point with band energies, 2 runs (7 atoms, 72 k-points, bands at 320 k-points): 10 to 13 s each on 16 vCPUs.", "BoltzTraP2, band interpolation and Boltzmann transport (7 atoms, 2 bands, 418 irreducible k-points): 28 s on 4 vCPUs (AMD EPYC).", "Together these used 12 vCPU-minutes."]}}